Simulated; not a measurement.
{"formula": "Ca2Pt2Sb", "space_group": "C2/c", "property": "Bader charges", "method": {"name": "r²SCAN, with Bader's analysis of the density", "program": "our DFT code", "known_error": "In our tests on over 100 crystals, our DFT code's and VASP's mean charges of an element differed by 0.01 e in the median, and by about 0.3 e at most, in perchlorates, where our DFT code's match a calculation with all the electrons."}, "notes": ["A Bader charge is not an oxidation state: in a salt it's usually smaller, and in an alloy it also counts how the atoms share the space.", "Our own script averages the atoms' charges, and gives any maximum of the density on a bond between two like atoms of a non-metal or metalloid to those atoms.", "Electrons between the atoms, as in an electride, count as an atom's unless the density has a maximum there.", "The values leave out spin–orbit coupling."], "values": {"mean_charges_e": {"Ca": 1.4, "Pt": -1.25, "Sb": -0.3}, "mean_basin_volumes_Å3": {"Ca": 13.7, "Pt": 27.8, "Sb": 28.6}}, "structure": {"cell": {"a": 9.897, "b": 5.629, "c": 8.241, "beta": 103.73}, "sites": [["Ca", "8f", 0.1509, 0.1448, 0.1528], ["Pt", "8f", 0.1334, 0.3731, 0.4909], ["Sb", "4e", 0, 0.6676, 0.25]], "relaxed_in": "r²SCAN", "starting_structure": "a calculated one, made by putting other elements into a structure from the Materials Project or the Crystallography Open Database and relaxing it with the learned potential PET-OMat"}, "ground_state": {"method": "r²SCAN", "program": "our DFT code", "energy_above_hull_meV_per_atom": 22, "magnetic_order": "none"}, "run_times": {"this_property": ["Our DFT code, r²SCAN single point with Bader charges (10 atoms, 405 k-points): 26 s on 16 vCPUs (Intel Xeon)."]}}